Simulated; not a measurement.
{"formula": "SrHgTc2O8", "space_group": "P-3m1", "property": "effective masses", "method": {"name": "r²SCAN+rVV10 without spin–orbit coupling or phonons, as the bare bands' conductivity masses, averaged over each edge's carriers at 300 K", "program": "The DFT code and BoltzTraP2 26.3.1", "known_error": "We have no test on bands as narrow as its holes', whose masses depend strongly on the functional, and whose real carriers often hop as small polarons, while in our tests the electrons' masses of 12 semiconductors were 8% off HSE06's."}, "notes": ["A carrier's mass is the harmonic mean over directions.", "The distance to the next band is the least at one k-point, among the states within 0.1 eV of the edge.", "A density-of-states mass gives the effective density of states at 300 K, and can lie under the conductivity mass where a band isn't parabolic.", "The remaining notes are on the crystal's structure and ground state.", "The gap in r²SCAN+rVV10 is typically 20 to 30% too narrow, by our tests."], "caution": "The crystal's structure or ground state is in some doubt; see the notes after the results.", "structure": {"cell": {"a": 6.437, "c": 7.215}, "sites": [["Sr", "1a", 0, 0, 0], ["Hg", "1b", 0, 0, 0.5], ["Tc", "2d", "1/3", "2/3", 0.2623], ["O", "2d", "1/3", "2/3", 0.4967], ["O", "6i", 0.1879, 0.8121, 0.1829]], "relaxed_in": "r²SCAN+rVV10", "starting_structure": "a calculated one from the Alexandria database"}, "values": {"electron_mass_mₑ": 2.0, "electron_masses_by_direction_mₑ": {"in the ab plane": 1.5, "along c": 5.4}, "electron_density_of_states_mass_mₑ": 3.2, "effective_density_of_conduction_states_at_300_K_per_cm3": 1.5e+20, "conduction_bottom_at": "A", "distance_to_the_next_conduction_band_eV": 0.0, "hole_mass_mₑ": 3.2, "hole_masses_by_direction_mₑ": {"in the ab plane": 2.8, "along c": 4.7}, "hole_density_of_states_mass_mₑ": 2.6, "effective_density_of_valence_states_at_300_K_per_cm3": 1.1e+20, "valence_top_at": "A", "distance_to_the_next_valence_band_eV": 1.88}, "ground_state": {"method": "r²SCAN+rVV10", "program": "dft", "energy_above_hull_meV_per_atom": 84, "magnetic_order": "none"}, "notes_on_the_results": {"notes": ["Two bands meet at the conduction bottom, to within 5 meV.", "The remaining notes are on the crystal's structure and ground state.", "The crystal's relaxation began in space group C2/m with 12 atoms in the primitive cell, and ended within 0.03 Å of the higher symmetry of space group P-3m1.", "The crystal's strongest bonds, judged by their lengths, formed layers before its relaxation, and now form a three-dimensional network."]}, "run_times": {"this_property": ["r²SCAN+rVV10 single point with band energies, 5 runs (12 atoms, 36 k-points): from 9 s (bands at 190 k-points) to 15 s (bands at 320 k-points) on 16 vCPUs (Intel Xeon), summing to 59 s.", "BoltzTraP2, band interpolation and Boltzmann transport (12 atoms, 5 bands, 496 irreducible k-points): 8 s on 4 vCPUs (Intel Xeon).", "Together these used 16 vCPU-minutes."]}}